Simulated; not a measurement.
{"formula": "Sc4CuGa3", "space_group": "Pmm2", "property": "magnetic ground state among collinear orders", "method": {"name": "r²SCAN", "program": "dft", "known_error": "On metals with no moment on V to Ni or in an f shell in our tests, it told rightly whether a magnet has a net moment or is an antiferromagnet in 4 of 7, gave moments to 7 of 18 that have no magnetic order, and made weak magnets' moments several times too large. Its competing phases and elements may have used any of our builds. Put on one zero, their energies agreed within 0.13 meV per atom in nine of ten, but about one magnetic run in fifty ended in another state."}, "notes": ["The moments are spins alone, and a site's is that within a sphere whose radius is about 0.4 of its atom's shortest bond.", "A label such as Sc1 counts that element's sites, in the structure's order.", "The polarisation is averaged over about 0.1 eV."], "caution": "Some of these results are doubtful; see the notes after them.", "values": {"magnetic_order": "ferromagnetic", "kind_of_order_is_decided_in_this_method": false, "net_moment_μB_per_formula_unit": 1.03, "magnetisation_T": 0.079, "site_moments_μB": {"Sc1": 0.12, "Sc2": 0.16, "Sc3": 0.14, "Sc4": 0.11}, "spin_polarisation_at_fermi_level_percent": 18, "list_of_orders": [{"order": "parallel spins", "energy_meV_per_magnetic_atom": 0}, {"order": "no moments", "energy_meV_per_magnetic_atom": 9.1}]}, "structure": {"cell": {"a": 3.506, "b": 4.137, "c": 10.479}, "sites": [["Sc", "1a", 0, 0, 0], ["Sc", "1b", 0, 0.5, 0.3105], ["Sc", "1c", 0.5, 0, 0.5147], ["Sc", "1d", 0.5, 0.5, 0.8029], ["Cu", "1a", 0, 0, 0.7302], ["Ga", "1b", 0, 0.5, 0.5847], ["Ga", "1c", 0.5, 0, 0.233], ["Ga", "1d", 0.5, 0.5, 0.081]], "relaxed_in": "r²SCAN", "starting_structure": "a calculated one from the Alexandria database"}, "ground_state": {"method": "r²SCAN", "program": "dft", "energy_above_hull_meV_per_atom": 53}, "notes_on_the_results": {"notes": ["By their coarse meshes of k-points, the list's energies can be several meV off.", "Another structure of this formula, one from Alexandria in space group R-3m, lies 5 meV per atom below the crystal.", "The magnetic order is undecided, since a rougher run with opposed spins, which are slight within the atomic spheres, ended near or below parallel spins and wasn't followed up. The values are for the lowest of the other states. DFT often gives a metal weak moments that the real one lacks, so this one's may not be real.", "No state is clearly lower than this one, of those found from eight collinear starts. The list's distances and energies, per Sc, are from rougher runs with fewer k-points, on the structure relaxed from parallel spins. With the two compared states relaxed and with the full k-points, the best other state lies 6.4 meV per Sc higher. One rougher run, whose opposed spins are slight within the atomic spheres, ended 2.4 meV per Sc above parallel spins, and isn't counted among the other states. So parallel spins may lead by less or not at all."]}}